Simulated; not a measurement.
{"formula": "C6H14CuN8O10", "space_group": "P-1", "property": "relaxed structure and formation energy", "method": {"name": "r²SCAN+rVV10", "program": "dft", "known_error": "On molecular and organic crystals with hydrogen in our tests, none with a Hubbard U, it put 14 formation energies 0.1 eV per atom below their measured enthalpies, and made volumes 5% too small, on average. Its competing phases and elements may have used any of our builds. Put on one zero, their energies agreed within 0.13 meV per atom in nine of ten, but about one magnetic run in fifty ended in another state."}, "notes": ["The hull is built from a list of measured and predicted phases of these elements, in the same method. Most of those were relaxed by a learned potential and then loosely by DFT, which in a few left the potential's cell as it was.", "In our tests the cohesive energies of 22 transition metals missed by 0.4 eV per atom on average, and a compound carries its elements' errors in proportion.", "The formation energy leaves out zero-point energy, which matters with so much hydrogen, and in our tests those of compounds rich in N–H bonds lay 0.06 to 0.19 eV per atom below their measured enthalpies.", "The cohesive energy is relative to free atoms, and not to free molecules.", "An organic compound can lie far above the hull and still keep, since its bonds change only over high barriers.", "The groups are judged by their atoms' distances, and leave out bonds to metals.", "A label such as C1 counts that element's sites, in the structure's order.", "The formation energy is relative to fcc Cu, graphite, O₂ molecules, N₂ molecules and H₂ molecules.", "Our list of phases has no other structure of this formula, so none was compared.", "r²SCAN binds monovalent Cu in oxides too weakly against divalent Cu and the metal, by about 0.1 eV for each Cu atom in our test against measurement. So it makes Cu₂O unstable against CuO and Cu, though the real one is stable.", "Without a U, the gap in r²SCAN+rVV10 of a compound with moments on an open d shell can be several times too narrow.", "r²SCAN+rVV10 can choose the wrong magnetic order, or give one to a crystal that really has none."], "caution": "Some of these results are doubtful; see the notes after them.", "structure": {"cell": {"a": 7.232, "b": 10.102, "c": 10.313, "alpha": 102.06, "beta": 95.45, "gamma": 104.87}, "sites": [["Cu", "2i", 0.0532, 0.3981, 0.0296], ["C", "2i", 0.1933, 0.4999, 0.8092], ["C", "2i", 0.3027, 0.6708, 0.1469], ["C", "2i", 0.3148, 0.0103, 0.8118], ["C", "2i", 0.3287, 0.4986, 0.7062], ["C", "2i", 0.4735, 0.3175, 0.3833], ["C", "2i", 0.493, 0.7688, 0.2253], ["O", "2i", 0.0604, 0.7482, 0.5708], ["O", "2i", 0.0849, 0.2096, 0.0817], ["O", "2i", 0.0988, 0.1619, 0.5586], ["O", "2i", 0.098, 0.5886, 0.8202], ["O", "2i", 0.1905, 0.7214, 0.0857], ["O", "2i", 0.1896, 0.4082, 0.876], ["O", "2i", 0.2133, 0.8806, 0.4509], ["O", "2i", 0.2307, 0.0659, 0.1423], ["O", "2i", 0.2738, 0.5421, 0.1497], ["O", "2i", 0.39, 0.2392, 0.0663], ["N", "2i", 0.0596, 0.8232, 0.487], ["N", "2i", 0.1504, 0.0435, 0.7884], ["N", "2i", 0.2375, 0.1718, 0.0962], ["N", "2i", 0.3184, 0.3643, 0.3659], ["N", "2i", 0.3167, 0.9013, 0.8638], ["N", "2i", 0.3575, 0.6185, 0.6481], ["N", "2i", 0.4609, 0.2066, 0.4364], ["N", "2i", 0.4802, 0.087, 0.7833], ["H", "2i", 0.0274, 0.9907, 0.8171], ["H", "2i", 0.1341, 0.1021, 0.7216], ["H", "2i", 0.1879, 0.3114, 0.386], ["H", "2i", 0.1894, 0.8371, 0.8738], ["H", "2i", 0.2466, 0.6617, 0.6346], ["H", "2i", 0.2717, 0.3983, 0.6303], ["H", "2i", 0.3158, 0.4349, 0.3099], ["H", "2i", 0.3301, 0.1521, 0.4524], ["H", "2i", 0.3932, 0.2712, 0.8171], ["H", "2i", 0.3992, 0.9421, 0.1925], ["H", "2i", 0.4403, 0.8769, 0.8902], ["H", "2i", 0.4217, 0.8283, 0.5442], ["H", "2i", 0.4643, 0.4968, 0.7608], ["H", "2i", 0.4984, 0.7581, 0.3288]], "relaxed_in": "r²SCAN+rVV10", "before_relaxation": {"source": "a measured one from the Crystallography Open Database", "space_group": "P-1", "cell": {"a": 7.253, "b": 10.365, "c": 10.563, "alpha": 99.26, "beta": 94.86, "gamma": 105.84}, "sites": [["Cu", "2i", 0.0557, 0.3968, 0.0327], ["C", "2i", 0.1972, 0.5065, 0.8146], ["C", "2i", 0.2956, 0.6653, 0.1418], ["C", "2i", 0.3259, 0.0172, 0.8157], ["C", "2i", 0.3287, 0.5058, 0.7117], ["C", "2i", 0.4722, 0.3149, 0.3848], ["C", "2i", 0.4821, 0.7604, 0.2181], ["O", "2i", 0.0676, 0.7543, 0.5657], ["O", "2i", 0.084, 0.2125, 0.0901], ["O", "2i", 0.0951, 0.1714, 0.5674], ["O", "2i", 0.1051, 0.5931, 0.8256], ["O", "2i", 0.1848, 0.7144, 0.0806], ["O", "2i", 0.1931, 0.4163, 0.8826], ["O", "2i", 0.2169, 0.8842, 0.4447], ["O", "2i", 0.2319, 0.0699, 0.1363], ["O", "2i", 0.2694, 0.5397, 0.1454], ["O", "2i", 0.3866, 0.2486, 0.0676], ["N", "2i", 0.0644, 0.8231, 0.4792], ["N", "2i", 0.1617, 0.0476, 0.7951], ["N", "2i", 0.2363, 0.1781, 0.0977], ["N", "2i", 0.3204, 0.3619, 0.3691], ["N", "2i", 0.3269, 0.9054, 0.8605], ["N", "2i", 0.3602, 0.6244, 0.6514], ["N", "2i", 0.4576, 0.206, 0.4396], ["N", "2i", 0.492, 0.0991, 0.7942], ["H", "2i", 0.0546, 0.994, 0.811], ["H", "2i", 0.1608, 0.1211, 0.7656], ["H", "2i", 0.2116, 0.3209, 0.3934], ["H", "2i", 0.2208, 0.8526, 0.8762], ["H", "2i", 0.265, 0.6574, 0.6384], ["H", "2i", 0.2733, 0.4243, 0.6455], ["H", "2i", 0.3299, 0.4337, 0.3344], ["H", "2i", 0.3497, 0.1658, 0.4636], ["H", "2i", 0.41, 0.2684, 0.812], ["H", "2i", 0.4112, 0.9332, 0.2127], ["H", "2i", 0.4335, 0.8855, 0.874], ["H", "2i", 0.444, 0.824, 0.5489], ["H", "2i", 0.4525, 0.5013, 0.7502], ["H", "2i", 0.4824, 0.7539, 0.3087]]}}, "values": {"formation_energy_eV_per_atom": -0.502, "energy_above_hull_meV_per_atom": 287, "cohesive_energy_eV_per_atom": 4.35, "band_gap_eV": 1.54, "gap_is_direct": true, "least_direct_gap_eV": 1.54, "density_g_per_cm3": 1.99, "volume_Å3_per_atom": 9.02, "magnetic_order": "antiferromagnetic", "kind_of_order_is_decided_in_this_method": true, "net_moment_μB_per_formula_unit": 0.0, "covalent_groups_of_non_metals_per_formula_unit": {"C3H7N3O2": 2, "NO3": 2}, "dimensions_of_bonding": 0, "is_polar": false, "nearest_neighbours_Å": {"N–H": 1.01, "C–H": 1.09, "O–N": 1.24, "C–O": 1.25, "C–N": 1.33, "Cu–O": 1.95}, "neighbours": {"Cu": "5 O at 1.95 to 2.14 Å and 1 Cu at 2.54 Å [CuO₅ square pyramid]", "C1 and C2": "2 O at 1.25 to 1.27 Å (126 to 127° apart) and 1 C at 1.51 Å", "C3 and C5": "3 N at 1.33 to 1.34 Å", "C4 and C6": "2 H at 1.09 to 1.10 Å (108° apart), 1 N at 1.44 Å and 1 C at 1.51 Å (N–C–C 113°)", "O1, O3, O7, O8 and O10": "1 N at 1.24 to 1.26 Å", "O2": "1 N at 1.26 Å and 1 Cu at 2.14 Å (N–O–Cu 128°)", "O4, O5, O6 and O9": "1 C at 1.25 to 1.27 Å and 1 Cu at 1.95 to 1.98 Å (C–O–Cu 117 to 124°)", "N1 and N3": "3 O at 1.24 to 1.26 Å", "N2, N4, N5 and N7": "2 H at 1.01 to 1.02 Å (116 to 119° apart) and 1 C at 1.33 to 1.34 Å", "N6 and N8": "1 H at 1.01 to 1.02 Å and 2 C at 1.33 to 1.44 Å (C–N–C 122 to 123°)", "H1, H2, H3, H5, H11 and H12": "1 N at 1.01 to 1.02 Å, facing 1 O at 1.87 to 1.98 Å (N–H···O 159 to 168°)", "H4, H7, H8 and H10": "1 N at 1.01 Å, facing 1 O at 2.04 to 2.19 Å (N–H···O 145 to 166°)", "H6, H9, H13 and H14": "1 C at 1.09 to 1.10 Å"}, "lowest_mixture_of_other_formulas": [{"formula": "NH4HCO3", "space_group": "Pccn", "share_of_atoms": 0.513, "formation_energy_eV_per_atom": -0.965, "structure_is_from": "the Materials Project"}, {"formula": "C3H3O3N3", "space_group": "C2/c", "share_of_atoms": 0.41, "formation_energy_eV_per_atom": -0.711, "structure_is_from": "the Materials Project"}, {"formula": "N2", "space_group": "P4_2/mnm", "share_of_atoms": 0.051, "formation_energy_eV_per_atom": -0.047, "structure_is_from": "the Materials Project"}, {"formula": "Cu", "share_of_atoms": 0.026}], "energy_above_that_mixture_meV_per_atom": 287}, "measured": ["Measured at 298 K: a = 7.253 Å, b = 10.365 Å, c = 10.563 Å, α = 99.26°, β = 94.86° and γ = 105.84° (Acta Crystallographica C, 2002; COD 2012938). The relaxed volume is 5.9% smaller. In the measured cell, the relaxed fractional coordinates put every atom but H within 0.16 Å of its measured place, and every H within 0.48 Å. A measured place of H is often rough, above all where it was found with X-rays, which hardly see H and put it too near the atom that it is bonded to."], "notes_on_the_results": {"notes": ["DFT reaches this structure both by itself and after a learned potential has taken the relaxation's first steps. No distortion of lower symmetry was looked for, except any that an order of spins or orbitals brings, so the crystal may be unstable against one.", "Some of its opposed spins lie within one molecule or ion, so they may only be paired there, with no long-range order.", "Its volume ends 6% smaller than in the measured structure from which it began. The calculation leaves out thermal and zero-point expansion.", "Through its 5 O, Cu shares a corner with 1 N. Through its 3 O, N1 shares no corner. Through its 3 O, N3 shares a corner with 1 Cu. That count leaves out C.", "The strongest bonds, judged by their lengths, form separate Cu₂C₁₂O₁₄N₁₄H₂₈ and NO₃ groups, and the shortest contact between those is O–H at 1.87 Å. Between atoms other than H it is O–N at 2.88 Å.", "The band gap is direct, at the zone-boundary point k = (0.5, −0.5, 0.5). The conduction bands are as low at the zone-boundary point k = (0.5, 0, −0.5), to within 0.01 eV. Here k is in the reciprocal axes of the conventional cell."]}, "run_times": {"relaxation_and_ground_state": ["The learned potential PET-MAD, first guess at the structure, which DFT may not use (78 atoms): 64 s on 4 vCPUs (Intel Xeon).", "r²SCAN+rVV10 single point, 24 runs: from 11 s (78 atoms, 12 k-points, light settings) to 48 s (156 atoms, 6 k-points, spin-polarised, light settings) on 16 vCPUs (Intel Xeon), summing to 11 min.", "r²SCAN+rVV10 relaxation, 6 runs (78 atoms, spin-polarised): from 45 s (36 k-points, 2 steps) to 3.9 min (36 k-points, 14 steps) on 16 vCPUs (Intel Xeon), summing to 12 min.", "r²SCAN+rVV10 single point with band energies, 2 runs (78 atoms, 60 k-points, spin-polarised): 3.1 min (bands at 45 k-points) and 3.9 min (bands at 78 k-points) on 16 vCPUs (Intel Xeon).", "Together these used 7.9 vCPU-hours."]}}